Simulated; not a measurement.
{"formula": "Ca2RhGa12", "space_group": "P4/mmm", "property": "Bader charges", "method": {"name": "r²SCAN, with Bader's analysis of the density", "program": "our DFT code", "known_error": "In our tests on over 100 crystals, our DFT code's and VASP's mean charges of an element differed by 0.01 e in the median, and by about 0.3 e at most, in perchlorates, where our DFT code's match a calculation with all the electrons."}, "notes": ["Sites are numbered by element in the order of the structure's list, and are given only where an element's atoms differ by 0.05 e or more.", "A Bader charge is not an oxidation state: in a salt it's usually smaller, and in an alloy it also counts how the atoms share the space.", "Our own script averages the atoms' charges, and gives any maximum of the density on a bond between two like atoms of a non-metal or metalloid to those atoms.", "Electrons between the atoms, as in an electride, count as an atom's unless the density has a maximum there."], "structure": {"cell": {"a": 4.224, "c": 16.067}, "sites": [["Ca", "2g", 0, 0, 0.2471], ["Rh", "1a", 0, 0, 0], ["Ga", "2h", 0.5, 0.5, 0.1832], ["Ga", "2h", 0.5, 0.5, 0.3348], ["Ga", "4i", 0, 0.5, 0.0867], ["Ga", "4i", 0, 0.5, 0.4234]], "relaxed_in": "r²SCAN", "starting_structure": "a calculated one from the Alexandria database"}, "values": {"mean_charges_e": {"Ca": 1.38, "Rh": -1.06, "Ga": -0.14}, "charges_of_unlike_sites_e": {"Ga1": -0.64, "Ga2": -0.48, "Ga3": 0.2, "Ga4": -0.06}, "mean_basin_volumes_Å3": {"Ca": 14.5, "Rh": 20.2, "Ga": 19.8}}, "ground_state": {"method": "r²SCAN", "program": "our DFT code", "energy_above_hull_meV_per_atom": 15, "magnetic_order": "none"}, "notes_on_the_results": {"notes": ["The remaining notes are on the crystal's structure and ground state.", "The crystal's relaxation began in space group P4/nbm with 30 atoms in the primitive cell, and ended within 0.03 Å of the higher symmetry of space group P4/mmm."]}, "run_times": {"this_property": ["Our DFT code, r²SCAN single point with Bader charges (15 atoms, 288 k-points): 41 s on 4 vCPUs (Intel Xeon)."]}}